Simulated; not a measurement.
{"formula": "BaPtBi", "space_group": "Imma", "property": "electric field gradients and quadrupole couplings", "method": {"name": "r²SCAN+rVV10", "program": "dft", "known_error": "These runs use's own PAW data, which differ from the ground state's."}, "notes": ["Spin–orbit coupling is left out, which can move the gradients at and beside Pt and Bi. In our tests it moved some heavy elements' by next to nothing, and Bi's in Bi₂Se₃ by over half.", "We haven't compared a gradient at Pt with measurement, so the known error doesn't cover it."], "caution": "Some of these results are doubtful; see the notes after them.", "values": {"sites": {"Ba": {"Vzz_1e21_V_per_m2": -8.93, "asymmetry": 0.49, "isotope": "137Ba", "quadrupole_coupling_size_MHz": 51.0, "highest_NQR_line_MHz": 26.5}, "Pt": {"Vzz_1e21_V_per_m2": -31.1, "asymmetry": 0.27}, "Bi": {"Vzz_1e21_V_per_m2": -56.5, "asymmetry": 0.19, "Vzz_axis": "along b", "isotope": "209Bi", "quadrupole_coupling_size_MHz": 576, "highest_NQR_line_MHz": 95.7}}}, "structure": {"cell": {"a": 5.491, "b": 9.788, "c": 6.955}, "sites": [["Ba", "4a", 0, 0, 0], ["Pt", "4c", 0.25, 0.25, 0.25], ["Bi", "4e", 0, 0.25, 0.5922]], "relaxed_in": "r²SCAN+rVV10", "starting_structure": "a calculated one from the Alexandria database"}, "ground_state": {"method": "r²SCAN+rVV10", "program": "dft", "energy_above_hull_meV_per_atom": 34, "magnetic_order": "none"}, "notes_on_the_results": {"notes": ["The gradients are for atoms at rest. Vzz is the tensor's principal value of largest size. A coupling is the size of eQVzz/h, for the isotope's tabulated quadrupole moment Q (Stone, IAEA, INDC(NDS)-0833, 2021, and for Bi arXiv:2503.19488).", "By Löwdin's projections in the DFT code, Bi's p orbital along the axis of Vzz holds 1.36 electrons, and the two across it 1.06 each on average. These counts move charge from anions to cations, so they compare only between sites with like neighbours, and to about 0.03 electron. In our tests such counts followed large changes of a gradient, but not always those of about 10%.", "The gradient at Pt is what is left of large parts that cancel.", "At Ba and Pt, a coarser mesh of k-points may change the gradient by up to a quarter, or by 0.04 × 10²¹ V/m² where it is small.", "The remaining notes are on the crystal's structure and ground state.", "Another structure of this formula, one built by analogy with a form of BaPtSb, in space group P-6m2, lies 24 meV per atom below the crystal."]}, "run_times": {"this_property": ["r²SCAN+rVV10 single point with electric field gradients (6 atoms, 2,304 k-points): 2.1 min on 4 vCPUs (Intel Xeon).", "r²SCAN+rVV10 single point with electric field gradients on a coarser k-mesh as a check (6 atoms, 1,152 k-points): 28 s on 4 vCPUs (Intel Xeon).", "r²SCAN+rVV10 single point (6 atoms, 576 k-points): 40 s on 4 vCPUs (Intel Xeon).", "Together these used 13 vCPU-minutes."]}}